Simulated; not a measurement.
{"formula": "Rb2LiRuCl6", "space_group": "P-3m1", "property": "effective masses", "method": {"name": "r²SCAN+rVV10 without spin–orbit coupling or phonons, as the bare bands' conductivity masses, averaged over each edge's carriers at 300 K", "program": "The DFT code and BoltzTraP2 26.3.1"}, "notes": ["A carrier's mass is the harmonic mean over directions.", "The distance to the next band is the least at one k-point, among the states within 0.1 eV of the edge.", "The masses are averaged over magnetic domains.", "The moments are held in their order, which a real crystal may have lost at 300 K. Another order, even of nearly the same energy, can halve or double a heavy mass.", "Values are capped at 50 mₑ. A heavier mass is only rough, and the interpolation's noise can make it far too light.", "The remaining notes are on the crystal's structure and ground state.", "Without a U, the gap in r²SCAN+rVV10 of a compound with moments on an open d shell can be several times too narrow.", "r²SCAN+rVV10 can choose the wrong magnetic order, or give one to a crystal that really has none."], "caution": "Some of these results are doubtful; see the notes after them.", "values": {"electron_mass_mₑ": 8.0, "electron_masses_by_direction_mₑ": {"in the ab plane": 5.4, "along c": "over 50"}, "electron_density_of_states_mass_mₑ": 9.8, "effective_density_of_conduction_states_at_300_K_per_cm3": 7.6e+20, "distance_to_the_next_conduction_band_of_its_spin_eV": 1.27, "hole_mass_mₑ": 6.2, "hole_masses_by_direction_mₑ": {"in the ab plane": 6.7, "along c": 5.4}, "hole_density_of_states_mass_mₑ": 5.5, "effective_density_of_valence_states_at_300_K_per_cm3": 3.3e+20, "distance_to_the_next_valence_band_of_its_spin_eV": 0.01}, "structure": {"cell": {"a": 6.907, "c": 5.912}, "sites": [["Rb", "2d", "1/3", "2/3", 0.2604], ["Li", "1a", 0, 0, 0], ["Ru", "1b", 0, 0, 0.5], ["Cl", "6i", 0.1616, 0.8384, 0.7337]], "relaxed_in": "r²SCAN+rVV10", "starting_structure": "a calculated one from the Materials Project"}, "ground_state": {"method": "r²SCAN+rVV10", "program": "dft", "energy_above_hull_meV_per_atom": 0, "magnetic_order": "antiferromagnetic", "kind_of_order_is_decided_in_this_method": false}, "notes_on_the_results": {"notes": ["Electrons: 5.40 mₑ in the ab plane and 370 along c, with a harmonic mean of 8.04. Their density-of-states mass, with all bands and valleys, is 9.76 mₑ. At the edge's own wavevector, the next band of its spin lies 1.30 eV higher. Among the states within 0.1 eV of the edge, that vertical distance falls to about 1.27 eV.", "The gap of these bands, 0.56 eV, is well under HSE06's, 2.05, so their edges may be other states than the real ones, or have other shapes.", "The magnetic cell is twice as large as the crystal's primitive cell. That folds the bands, so the next band can be the same one, brought from another wavevector.", "The remaining notes are on the crystal's structure and ground state.", "The magnetic order is undecided, since the lowest states are too close to rank with confidence.", "In its magnetic order, a distortion strains the crystal by up to 0.9% and shifts atoms by up to 0.04 Å, which is averaged out in the structure that is given.", "The ground state leaves out spin–orbit coupling, which is strong on Ru, and can change or remove the moments, and with them the order and any gap."], "on_the_method": {"known_error": "We have no test on magnets or on bands as narrow as its electrons' and holes', whose masses depend strongly on the functional, and whose real carriers often hop as small polarons."}}, "run_times": {"this_property": ["r²SCAN+rVV10 single point with band energies, 5 runs (20 atoms, 144 k-points, spin-polarised): from 18 s (bands at 35 k-points) to 2.8 min (bands at 320 k-points) on 16 vCPUs, summing to 6.3 min.", "BoltzTraP2, band interpolation and Boltzmann transport (20 atoms, 10 bands, 240 irreducible k-points): 7 s on 4 vCPUs (AMD EPYC).", "Together these used 1.7 vCPU-hours."]}}